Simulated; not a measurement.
{"material": "P6₃/mmc AuSn(10-10) on Fm-3m YP(100)", "family": "joints between two conductors", "design": {"substrate": "YP", "film": "AuSn", "fit": 1}, "method": "One abrupt interface between two stoichiometric slabs in vacuum, at 0 K, with the film strained to the substrate. Indices are on the axes of each space group's standard setting. Each crystal was relaxed beforehand in r²SCAN+rVV10 in VASP. The learned potential PET-MAD ranked its faces and endings, and with D3 chose the arrangement, and but for magnetic metals and some other magnets set the film's thinning and inner displacements and each slab's far face, which DFT holds as they are. r²SCAN+rVV10 in our DFT code (PAW, 480 eV, dipole correction) relaxed up to 6 Å on each side of the interface, and the same atoms of each slab alone, for up to three pairs of endings. The values are those of the pair with the highest work of separation less the cost of its two cuts, which is the potential's less what the bare slabs gain in DFT.", "check_against_measurements": {"summary": "The works were compared with published values for 30 pairs. The 6 pairs of solid elements, whose values rest on estimated surface energies, were 0.27 J/m² off (root mean square), but the 24 of a metal on a carbide, nitride or boride, mostly measured as liquid drops and then raised by 28% (the median by which the solid metals' calculated surface energies exceed their liquids' measured surface tensions), were 1.3 J/m² too high on average, and their differences hardly beat predicting none (1.15 against 1.26 J/m²). The work functions of 41 faces, nearly all of elements, were 0.31 eV off, and 0.11 eV too low on average. Works between other compounds, and the distance, are unchecked. About a fifth of the library was added after this comparison: most of its magnets, ordered alloys and semimetals, every crystal of over 24 atoms, and those with Pr, Nd or a noble gas.", "properties": {"work of separation": {"bar": "missed, with an error in a change of 1.18 J/m², against a bar of 0.45 and 1.44 for predicting no change", "least_change_taken_as_resolved": "1.45 J/m²"}, "contact potential": {"bar": "missed, with an error in a change of 0.41 eV, against a bar of 0.30 and 0.82 for predicting no change", "least_change_taken_as_resolved": "0.45 eV"}}}, "warnings": ["Nothing tests how far the two crystals would react in time, or whether this interface could be grown. Other faces, endings or oxygen contents can give very different values."], "caution": "Some of these results are doubtful; see the notes after them.", "substrate": {"formula": "YP", "space_group": "Fm-3m", "lattice_lengths_A": [5.67, 5.67, 5.67], "face": "(100)", "cells_in_the_ending": 1, "outer_planes_before_relaxing": "YP, YP at 2.8 Å", "on_the_relaxed_bare_face": "each element's outermost atom lies at a depth of 0.0 Å for P and 0.1 Å for Y", "bare_work_function_eV": 4.02}, "film": {"formula": "AuSn", "space_group": "P6_3/mmc", "lattice_lengths_A": [4.334, 4.334, 5.586], "face": "(10-10)", "cells_in_the_ending": 1, "outer_planes_before_relaxing": "Sn, Au₂ at 1.3 Å, Sn at 2.5 Å", "on_the_relaxed_bare_face": "each element's outermost atom lies at a depth of 0.0 Å for Sn and 1.2 Å for Au", "note": "The lattice lengths are the unstrained crystal's, and the bare levels the strained film's.", "bare_work_function_eV": 4.39}, "fit": "4 cells of AuSn(10-10) on 6 of YP(100), with [0001] along [001], in 96.4 Å² and 124 atoms; the film is strained by +1.5% and −1.9% in the plane and +0.6% along its normal", "values": {"work_of_separation_J_per_m2": 0.95, "shortest_distance_across_A": 2.49, "contact_potential_eV": 0.38}, "standard_errors": {}, "definitions": {"work_of_separation_J_per_m2": "The energy to part the interface into two relaxed slabs, with the film still strained.", "shortest_distance_across_A": "The shortest distance between an atom of the substrate and one of the film.", "contact_potential_eV": "The film's work function less the substrate's, on the bare faces that join."}, "search": ["the learned potential PET-MAD, with D3's dispersion, relaxed 32 placings, and has a work of separation of 1.02 J/m² for this one", "YP ends, before relaxing and in one cell of its face, in YP, YP at 2.8 Å", "AuSn ends, before relaxing and in one cell of its face, in Sn, Au₂ at 1.3 Å, Sn at 2.5 Å"], "other_endings": [], "bonding": "shortest distance across 2.49 Å (Au–P, the film's atom first); contacts within 1.17 times their covalent radii and 0.7 Å of both atoms' shortest: Au–P 2.1 per nm² at 2.49–2.50 Å, Sn–P 4.1 per nm² at 2.63–2.80 Å, Sn–Y 6.2 per nm² at 3.07–3.33 Å, Au–Y 6.2 per nm² at 3.07–3.61 Å", "structure": {"cell_A": [[4.009, 4.009, 0.0], [-12.027, 12.027, 0.0], [0.0, 0.0, 40.32]], "symbols": "Y P Y P Y P Y P Y P Y P Y P Y P Y P Y P Y P Y P Y P Y P Y P Y P Y P Y P Y P Y P Y P Y P Y P Y P Y P Y P Y P Y P Y P Y P Sn Au Au Sn Sn Au Au Sn Sn Au Au Sn Sn Au Au Sn Sn Au Au Sn Sn Au Au Sn Sn Au Au Sn Sn Au Au Sn Sn Au Au Sn Sn Au Au Sn Sn Au Au Sn Sn Au Au Sn Sn Au Au Sn Sn Au Au Sn Sn Au Au Sn Sn Au Au Sn", "substrate_atoms": 60, "positions_from_the_learned_potential_A": [[-8.02, 8.02, 6.71], [-6.01, 10.03, 6.59], [-6.01, 10.02, 9.44], [-4.01, 12.03, 9.46], [-8.02, 8.02, 12.28], [-6.01, 10.02, 12.28], [-6.01, 10.02, 15.11], [-4.01, 12.02, 15.12], [-7.97, 8.0, 17.9], [-6.01, 10.01, 17.94], [-8.02, 12.03, 6.71], [-10.02, 10.03, 6.59], [-10.02, 10.02, 9.44], [-8.02, 12.03, 9.46], [-8.02, 12.03, 12.28], [-10.02, 10.02, 12.28], [-10.0, 10.01, 15.12], [-8.01, 12.03, 15.16], [-8.03, 12.03, 17.98], [-10.0, 10.02, 17.98], [-4.01, 4.01, 6.71], [-2.0, 6.02, 6.59], [-2.0, 6.02, 9.44], [-0.0, 8.02, 9.46], [-4.01, 4.01, 12.28], [-2.0, 6.01, 12.28], [-2.0, 6.01, 15.11], [-0.0, 8.02, 15.12], [-4.02, 4.05, 17.9], [-2.01, 6.01, 17.93], [-4.01, 8.02, 6.71], [-6.01, 6.02, 6.59], [-6.01, 6.02, 9.44], [-4.01, 8.02, 9.46], [-4.01, 8.02, 12.28], [-2.0, 10.02, 12.28], [-2.02, 10.0, 15.05], [-4.03, 8.0, 15.07], [-4.05, 7.97, 17.8], [-2.04, 9.99, 17.84], [-0.0, 0.0, 6.71], [2.0, 2.01, 6.59], [2.0, 2.01, 9.44], [4.01, 4.01, 9.46], [0.0, 0.0, 12.28], [-10.02, 14.03, 12.28], [-9.99, 14.05, 15.1], [-12.01, 12.04, 15.09], [-11.94, 12.1, 17.81], [-9.97, 14.08, 17.92], [-0.0, 4.01, 6.71], [-2.0, 2.01, 6.59], [-2.0, 2.01, 9.44], [-0.0, 4.01, 9.46], [-0.0, 4.01, 12.28], [-2.0, 2.0, 12.28], [-2.02, 2.02, 15.12], [0.0, 4.01, 15.16], [0.02, 3.98, 17.98], [-2.01, 2.02, 17.98], [-6.26, 8.68, 33.73], [-8.78, 9.18, 32.54], [-6.75, 11.2, 32.55], [-7.26, 13.69, 31.39], [-7.78, 10.21, 30.08], [-7.28, 7.7, 28.87], [-5.28, 9.71, 28.87], [-5.78, 12.21, 27.59], [-6.28, 8.7, 26.38], [-8.77, 9.25, 25.14], [-6.7, 11.17, 25.1], [-7.3, 13.67, 24.0], [-7.63, 10.18, 22.62], [-7.38, 7.74, 21.44], [-5.36, 9.26, 20.28], [-5.77, 12.55, 20.39], [-9.27, 11.69, 33.73], [-11.78, 12.18, 32.54], [-9.76, 14.2, 32.55], [1.76, 4.67, 31.39], [-10.79, 13.21, 30.08], [-10.29, 10.71, 28.87], [-8.28, 12.71, 28.87], [-8.78, 15.22, 27.59], [-9.29, 11.71, 26.38], [-11.79, 12.21, 25.16], [-9.79, 14.22, 25.18], [1.7, 4.68, 23.99], [-10.63, 13.4, 22.69], [-10.37, 10.84, 21.74], [-8.26, 12.54, 21.32], [-9.03, 14.98, 20.42], [-0.25, 2.67, 33.73], [-2.76, 3.16, 32.54], [-0.74, 5.18, 32.55], [-1.25, 7.68, 31.39], [-1.77, 4.19, 30.08], [-1.27, 1.69, 28.87], [0.74, 3.69, 28.87], [0.24, 6.2, 27.59], [-0.27, 2.69, 26.38], [-2.73, 3.21, 25.14], [-0.81, 5.28, 25.1], [-1.21, 7.78, 23.84], [-1.81, 4.34, 22.63], [-1.15, 1.61, 21.72], [0.54, 3.73, 21.31], [0.56, 6.22, 20.39], [-3.26, 5.67, 33.73], [-5.77, 6.17, 32.54], [-3.75, 8.19, 32.55], [-4.26, 10.69, 31.39], [-4.78, 7.2, 30.08], [-4.28, 4.69, 28.87], [-2.27, 6.7, 28.87], [-2.77, 9.2, 27.59], [-3.27, 5.7, 26.38], [-5.76, 6.22, 25.19], [-3.77, 8.2, 24.92], [-4.2, 10.77, 23.85], [-4.64, 7.34, 22.32], [-4.24, 4.62, 21.43], [-2.74, 6.64, 20.26], [-2.57, 9.42, 20.35]], "relaxed_positions_A": [[-8.02, 8.02, 6.71], [-6.01, 10.03, 6.59], [-6.01, 10.02, 9.44], [-4.01, 12.03, 9.46], [-8.02, 8.02, 12.28], [-6.01, 10.02, 12.28], [-6.01, 10.03, 15.1], [-4.0, 12.03, 15.12], [-7.95, 8.01, 17.89], [-5.99, 10.03, 17.97], [-8.02, 12.03, 6.71], [-10.02, 10.03, 6.59], [-10.02, 10.02, 9.44], [-8.02, 12.03, 9.46], [-8.02, 12.03, 12.28], [-10.02, 10.02, 12.28], [-10.0, 10.01, 15.11], [-8.0, 12.03, 15.16], [-8.03, 12.04, 17.97], [-9.99, 10.03, 18.0], [-4.01, 4.01, 6.71], [-2.0, 6.02, 6.59], [-2.0, 6.02, 9.44], [-0.0, 8.02, 9.46], [-4.01, 4.01, 12.28], [-2.0, 6.01, 12.28], [-1.99, 6.01, 15.1], [0.01, 8.02, 15.12], [-4.01, 4.07, 17.9], [-1.99, 6.02, 17.96], [-4.01, 8.02, 6.71], [-6.01, 6.02, 6.59], [-6.01, 6.02, 9.44], [-4.01, 8.02, 9.46], [-4.01, 8.02, 12.28], [-2.0, 10.02, 12.28], [-2.01, 10.01, 15.04], [-4.01, 8.01, 15.06], [-4.03, 7.99, 17.76], [-2.02, 10.0, 17.86], [-0.0, 0.0, 6.71], [2.0, 2.01, 6.59], [2.0, 2.01, 9.44], [4.01, 4.01, 9.46], [0.0, 0.0, 12.28], [-10.02, 14.03, 12.28], [-9.99, 14.06, 15.1], [-12.0, 12.05, 15.1], [-11.95, 12.1, 17.82], [-9.98, 14.07, 17.96], [-0.0, 4.01, 6.71], [-2.0, 2.01, 6.59], [-2.0, 2.01, 9.44], [-0.0, 4.01, 9.46], [0.0, 4.01, 12.28], [-2.0, 2.0, 12.28], [-2.02, 2.02, 15.11], [0.01, 4.02, 15.16], [0.01, 3.99, 17.97], [-1.99, 2.03, 18.0], [-6.29, 8.67, 33.75], [-8.8, 9.16, 32.56], [-6.78, 11.18, 32.56], [-7.29, 13.68, 31.41], [-7.81, 10.19, 30.09], [-7.31, 7.69, 28.89], [-5.3, 9.69, 28.89], [-5.8, 12.2, 27.6], [-6.31, 8.69, 26.4], [-8.78, 9.22, 25.14], [-6.73, 11.16, 25.14], [-7.32, 13.65, 24.01], [-7.63, 10.18, 22.65], [-7.4, 7.75, 21.45], [-5.38, 9.2, 20.24], [-5.78, 12.6, 20.37], [-9.3, 11.68, 33.75], [-11.81, 12.17, 32.56], [-9.79, 14.19, 32.56], [1.73, 4.66, 31.41], [-10.82, 13.2, 30.09], [-10.31, 10.7, 28.89], [-8.31, 12.7, 28.89], [-8.81, 15.2, 27.6], [-9.31, 11.7, 26.4], [-11.8, 12.21, 25.14], [-9.81, 14.21, 25.19], [1.67, 4.67, 24.01], [-10.63, 13.4, 22.69], [-10.38, 10.85, 21.79], [-8.24, 12.53, 21.36], [-9.05, 14.97, 20.44], [-0.28, 2.66, 33.75], [-2.79, 3.15, 32.56], [-0.77, 5.17, 32.56], [-1.28, 7.67, 31.41], [-1.8, 4.18, 30.09], [-1.29, 1.68, 28.89], [0.71, 3.68, 28.89], [0.21, 6.18, 27.6], [-0.29, 2.68, 26.4], [-2.77, 3.21, 25.14], [-0.82, 5.25, 25.14], [-1.25, 7.72, 23.83], [-1.82, 4.35, 22.66], [-1.15, 1.61, 21.76], [0.53, 3.76, 21.36], [0.59, 6.22, 20.37], [-3.28, 5.66, 33.75], [-5.8, 6.16, 32.56], [-3.77, 8.18, 32.56], [-4.28, 10.68, 31.41], [-4.8, 7.19, 30.09], [-4.3, 4.68, 28.89], [-2.3, 6.69, 28.89], [-2.8, 9.19, 27.6], [-3.3, 5.68, 26.4], [-5.79, 6.19, 25.16], [-3.8, 8.18, 24.96], [-4.27, 10.74, 23.83], [-4.69, 7.31, 22.35], [-4.26, 4.6, 21.45], [-2.82, 6.63, 20.23], [-2.59, 9.41, 20.36]], "largest_force_eV_per_A": 0.011}, "notes_on_the_results": {"warnings": ["YP has few states at its Fermi level, which its faces, strain or doping can therefore move, and it's calculated without spin–orbit coupling.", "The joined cell has rearranged, moving an atom of Au in AuSn by 1.2 Å, and another search could end elsewhere."]}, "run_times": ["structure search with the learned potential PET-MAD and D3 (124 atoms): 108 s on 16 vCPUs (Intel Xeon).", "r²SCAN+rVV10 relaxation of a slab in our DFT code, 3 runs (60 to 124 atoms): 55 to 560 s each on 16 vCPUs (Intel Xeon).", "r²SCAN+rVV10 single point of a slab in our DFT code (124 atoms): 359 s on 60 vCPUs (AMD EPYC).", "r²SCAN+rVV10 single point of a slab in our DFT code, 2 runs (60 to 64 atoms): 86 to 485 s each on 16 vCPUs (Intel Xeon)."]}